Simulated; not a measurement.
{"step": "SiH3CH3* → CH3* + SiH3*", "covered_by": "Rh*, 32 in the cell, or 20.2 a nm²", "face": "MnP-type RhSi(011)", "about": "Part of a network of reactions for the thermal atomic layer deposition of RhSi on itself. The slab was cut from the crystal at rev-vdW-DF2's lattice (a = 5.570, b = 3.107, c = 6.393 Å), and is 7.0 Å thick, with its lowest 50% of atoms held and Si outermost. In rev-vdW-DF2 it had the lowest surface energy of 38 endings of 9 low-index faces that aren't polar, each in its smallest cell, at chemical potentials midway between those of the film's equilibria with its two neighbouring solids. In rev-vdW-DF2's tests of this slab with Cl, CO and an adatom, a finer k-mesh than the energies' moved an energy of adsorption by up to 0.02 eV (1.2%), and more held layers by 0.05 eV (3.8%), where the percentages are of those energies' mean size. The film is taken to be this form of the crystal, though it may grow in another, or be amorphous.", "method": "Plane-wave PAW DFT in our DFT code. rev-vdW-DF2 made the structures and vibrations, from starts that learned potentials proposed, and r²SCAN+rVV10, optB88-vdW and RPBE are single points on those structures. optB88-vdW is close kin to rev-vdW-DF2, so their agreement shows little. RPBE has no dispersion, so it binds large fragments too weakly, to the slab and to each other. A star marks what is adsorbed. Energies are electronic, with no zero-point energy unless they say so. PET-MAD ran with D3 dispersion. The slab is Rh48Si48, with its lowest 48 atoms held, in a cell of 1.58 nm² by 27.5 Å, with a dipole correction. Its k-mesh is 2×2 shifted for structures and 2×2 shifted for energies, which are extrapolated from a Gaussian smearing of 0.2 eV. Each energy had a search for lower electronic states. rev-vdW-DF2's also tested for a magnet, and the other methods have spin only where it found one. In a bond or a structure the slab's atoms are marked (s) and the layer's (l), and z is from the slab's highest atom under the layer alone. Atoms count as bonded within 1.22 times the sum of their covalent radii plus 0.1 Å, and hollows of different stacking aren't told apart. Wavenumbers are with the slab held still, so by the reduced mass the stretch of a bond to one of its atoms is too low, by up to about half where that atom is much the lighter. The layer is held still too, so the stretch of a heavy atom's bond to one of its light atoms can be several times too low. The layer serves as the surface. Its atoms stay near their places in the lowest arrangement found in which all touch the slab, and none of the slab's moves by over about 1.8 Å. Each energy is taken against that layer alone. Whatever the equation names is added to the whole layer. Whether such a layer would form, or last at a process's temperature, isn't tested here. Each reactant and product is at its lowest found, in a cell of its own with the whole layer.", "the_layer_alone_in_rev-vdW-DF2": {"copies_by_their_bonds": {"Rh to 4 Rh and 2 Si": 8, "Rh to 1 Rh and 2 Si": 8, "Rh to 1 Si": 8, "Rh to 1 Rh and 1 Si": 8}, "contacts_of_bonding_length_between_copies": {"Rh–Rh": 96}, "it_rebuilds_the_face": "It moves atoms of the slab by up to about 0.8 Å."}, "search": "The learned potential PET-MAD began 18 scans and 40 guesses with the bonds half made, and refined the lowest. DFT tried 2 of its lowest paths, and a lower one may exist. Moves between sites are taken to be faster than the step.", "known_errors": ["Against 15 barriers of small molecules on Ru, Rh, Ir and NiAl, derived from measurements (three are those of functionals that match molecular beams, one of them RPBE), the mean absolute error was 0.41 eV (46% of the mean size) in rev-vdW-DF2, 0.50 (55%) in r²SCAN+rVV10, 0.35 (39%) in optB88-vdW and 0.16 (18%) in RPBE. On average rev-vdW-DF2 put the 7 from the gas 0.56 eV (77%) too low, the 5 splittings on the surface 0.29 eV (31%) too low and the 3 recombinations 0.28 eV (22%) too high. In rev-vdW-DF2, 29 differences between them of over 0.2 eV (0.87 on average) were 58% off, and 86% had the right sign. So rev-vdW-DF2 missed our pass mark (0.2 eV and 25%, with differences under 50% off and 85% right in sign). RPBE met it. Trends between faces are barely tested. No measured case had a halogen, a precursor or a large ligand, or was on Mo or a silicide.", "That check is of clean faces. Among spectators only two values were checked, water's binding among O on Ru and CO's barrier to burning among O on Rh (with 0.44 of a layer, against the measured 0.5), and the mean absolute error was 0.18 eV (20% of the mean size) in rev-vdW-DF2, 0.33 (37%) in r²SCAN+rVV10, 0.18 (21%) in optB88-vdW and 0.27 (30%) in RPBE. These are too few for a pass.", "A lower arrangement may exist. A fragment that is no step's reactant has seldom had such a start.", "Of 161 random states and tops on covered faces, a search twice as long from another seed found one lower by over 0.1 eV for 29 (18%), by 1.12 eV at most, and only a higher one for 25. It found one for 1 of the 2 that had none.", "In 14 random cases with no spin in the narrower cells, VASP's r²SCAN+rVV10 gave the saddles' heights over their two ends within 0.008 eV of this program's on average (1.0% of their mean size), and 0.04 eV at worst."], "outcome": "On the lowest proposed path DFT couldn't converge this step's saddle, so the barrier is only an estimate, which may be too high or too low. The top is no stationary point: DFT relaxed it with its reacting coordinates held where PET-MAD's path was highest, and with springs on any other bond within the adsorbate that was about to part. Its distances from the slab were held too, as a first relaxation slid away from that point or was otherwise unsound. ", "reaction_energy_eV": {"covered": {"rev-vdW-DF2": -1.47, "r²SCAN+rVV10": -1.62, "optB88-vdW": -1.41, "RPBE": -1.42, "range": "0.21 eV, 14% of their mean size (0.21 eV without RPBE)", "signs": "agree"}}, "in_rev-vdW-DF2": {"apart": {"SiH3CH3*": "Si to 1 Rh; H to 1 Rh (×2)", "CH3*": "C to 1 Rh", "SiH3*": "Si to 3 Rh; H to 1 Rh (×2)"}, "at_the_top": {"bonds_to_the_slab_Å": {"Si5–Rh(l)": [2.24], "H6–Rh(l)": [1.68], "H7–Rh(l)": [1.88]}, "own_bonds_Å": {"C1–H2": 1.1, "C1–H3": 1.1, "C1–H4": 1.1, "C1–Si5": 1.86, "Si5–H6": 1.76, "Si5–H7": 1.62, "Si5–H8": 1.49}, "bader_charge_e": 0.35, "bader_charges_e": {"C1": -0.76, "H2": 0.03, "H3": 0.04, "H4": 0.04, "Si5": 2.47, "H6": -0.32, "H7": -0.49, "H8": -0.65}, "work_function_eV": {"the_layer_alone": 5.11, "with_it": 4.62}, "wavenumbers_cm-1": "9 46 81 106 152 249 306 372 536 664 696 728 792 857 873 1227 1379 1383 1557 1655 2155 2891 2977 3004", "structure_Å": "C1 0.00 0.00 5.26; H2 -0.45 -0.54 4.41; H3 -0.78 0.17 6.02; H4 0.78 -0.63 5.71; Si5 0.74 1.61 4.70; H6 2.24 1.34 3.82; H7 -0.15 2.48 3.65; H8 1.11 2.45 5.87; Rh(l) 1.37 2.11 2.60"}}, "notes": ["Past the top further bonds part, to give CH3* + SiH* + 2 H*, so the path doesn't end at the equation's products."], "doubts": ["Some of these results are doubtful; see the notes after them."], "notes_on_the_results": {"doubts": ["On PET-MAD 39 of 40 starts of SiH3CH3* broke up, so it may split as it lands. Its state is only the lowest that stayed whole."]}, "run_times": ["a search for a fragment's layers with the learned potential PET-MAD (132 atoms): 3,037 s on 16 vCPUs (AMD EPYC).", "anneals by molecular dynamics, and relaxations with a learned potential, and not DFT (128 atoms): 124 s on one shared H100.", "relaxations with a learned potential, and not DFT (128 atoms): 2 s on one shared H100.", "rev-vdW-DF2 relaxation of a slab in our DFT code, 5 runs (128 atoms): 231 to 654 s each on 16 vCPUs (AMD EPYC, Intel Xeon).", "rev-vdW-DF2 single point on a slab in our DFT code, with a search for lower electronic states, 4 runs (128 to 136 atoms): 83 to 1,125 s each on 16 vCPUs (AMD EPYC, Intel Xeon).", "a search for a fragment's poses with the learned potential PET-MAD (136 atoms): 640 s on 16 vCPUs (AMD EPYC).", "a search for a step's saddles with the learned potential PET-MAD (136 atoms): 2,691 s on 16 vCPUs (AMD EPYC).", "rev-vdW-DF2 search for a saddle and its ends in our DFT code, with the learned potential PET-MAD choosing the steps (136 atoms): 12,012 s on 16 vCPUs (Intel Xeon).", "r²SCAN+rVV10 single point on a slab in our DFT code, with a search for lower electronic states, 2 runs (128 to 136 atoms): 228 to 434 s each on 16 vCPUs (AMD EPYC, Intel Xeon).", "optB88-vdW single point on a slab in our DFT code, with a search for lower electronic states, 2 runs (128 to 136 atoms): 60 to 85 s each on 16 vCPUs (AMD EPYC, Intel Xeon).", "RPBE single point on a slab in our DFT code, with a search for lower electronic states, 2 runs (128 to 136 atoms): 65 to 75 s each on 16 vCPUs (Intel Xeon).", "rev-vdW-DF2 relaxation of a held top in our DFT code, with the learned potential PET-MAD choosing the steps (136 atoms): 549 s on 16 vCPUs (Intel Xeon).", "rev-vdW-DF2 force constants of an adsorbate by finite differences in our DFT code, 2 runs (136 atoms): 1,515 to 1,773 s each on 16 vCPUs (Intel Xeon)."]}